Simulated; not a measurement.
{"formula": "Zr4CoGe", "space_group": "P4/mcc", "property": "plasma frequency and Fermi velocity", "method": {"name": "r²SCAN", "program": "The DFT code and BoltzTraP2 26.3.1", "known_error": "In our tests on 28 metals, its plasma frequencies missed the measured ones by 13% in the median and were mostly too high, most of all in the magnets Fe and FeSn, at 1.7 and 2.6 times the measured."}, "notes": ["BoltzTraP2 interpolated the bands from 1440 irreducible k-points. The sums over the Fermi surface are at 300 K, without spin–orbit coupling. The plasma frequency is Drude's, unscreened. All electrons are taken to have one mean free path λ, which isn't calculated. Correlations that make electrons heavier are left out.", "These are the figures of the magnetic order that is given, and can change much with that order.", "The remaining notes are on the crystal's structure and ground state.", "r²SCAN puts the magnetic metals Cr, Fe and Co too low in energy beside many of their compounds, so one that has been made can seem unstable, most of all where that element is among its competing phases."], "caution": "The crystal's structure or ground state is in some doubt; see the notes after the results.", "structure": {"cell": {"a": 6.521, "c": 5.457}, "sites": [["Zr", "8m", 0.1523, 0.3265, 0], ["Co", "2a", 0, 0, 0.25], ["Ge", "2c", 0.5, 0.5, 0.25]], "relaxed_in": "r²SCAN", "starting_structure": "a calculated one, made by putting other elements into a structure from the Materials Project or the Crystallography Open Database and relaxing it with the learned potential PET-OMat"}, "values": {"plasma_frequency_eV": 2.44, "rms_fermi_velocity_1e5_m_per_s": 2.19, "resistivity_times_mean_free_path_1e-16_ohm_m2": 21.1, "lowest_plasma_frequency_eV": 2.16, "highest_plasma_frequency_eV": 2.92, "resistivity_times_mean_free_path_along_best_axis_1e-16_ohm_m2": 16.2, "resistivity_times_mean_free_path_along_worst_axis_1e-16_ohm_m2": 24.9, "spin_polarisation_of_current_percent": 3}, "ground_state": {"method": "r²SCAN", "program": "dft", "energy_above_hull_meV_per_atom": 73, "magnetic_order": "ferrimagnetic", "kind_of_order_is_decided_in_this_method": false}, "notes_on_the_results": {"notes": ["The plasma frequency is 2.16 eV in the ab plane and 2.92 along c, with a root mean square of 2.44.", "The resistivity times λ is 24.9 × 10⁻¹⁶ Ω m² in the ab plane and 16.2 along c, with a harmonic mean of 21.1.", "The mean plasma frequency is 1.75 eV for the majority spin and 1.70 eV for the minority spin, which add in squares. In these sums the two spins have 0.43 and 0.48 states per eV and atom, with root-mean-square velocities of 2.29 and 2.10 × 10⁵ m/s. With one relaxation time, the current's spin polarisation is 3%, in favour of the majority spin.", "The remaining notes are on the crystal's structure and ground state.", "The magnetic order is undecided, since the lowest states are too close to rank with confidence. DFT often gives a metal weak moments that the real one lacks, so this one's may not be real."]}, "run_times": {"this_property": ["r²SCAN single point with band energies, 11 runs (12 atoms, 384 k-points, spin-polarised): from 24 s (bands at 42 k-points) to 56 s (bands at 480 k-points) on 16 vCPUs (AMD EPYC), summing to 8.3 min.", "BoltzTraP2, band interpolation and Boltzmann transport, 5 runs (12 atoms): from 5 s (19 bands, 42 irreducible k-points) to 18 s (20 bands, 1,440 irreducible k-points) on 4 vCPUs (Intel Xeon), summing to 41 s.", "Together these used 2.3 vCPU-hours."]}}